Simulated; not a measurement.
{"formula": "TaTe4", "space_group": "P4/mcc", "property": "Bader charges", "method": {"name": "r²SCAN+rVV10, with Bader's analysis of the density", "program": "our DFT code", "known_error": "In our tests on over 100 crystals, our DFT code's and VASP's mean charges of an element differed by 0.01 e in the median, and by about 0.3 e at most, in perchlorates, where our DFT code's match a calculation with all the electrons."}, "notes": ["A Bader charge is not an oxidation state: in a salt it's usually smaller, and in an alloy it also counts how the atoms share the space.", "Our own script averages the atoms' charges, and gives any maximum of the density on a bond between two like atoms of a non-metal or metalloid to those atoms.", "Electrons between the atoms, as in an electride, count as an atom's unless the density has a maximum there.", "The values leave out spin–orbit coupling.", "The remaining notes are on the crystal's structure and ground state.", "A real form can lie above another if it is made at high pressure or temperature. DFT can also misrank two forms, as r²SCAN puts rutile above anatase, and hcp Co above bcc."], "structure": {"cell": {"a": 6.55, "c": 6.86}, "sites": [["Ta", "2a", 0, 0, 0.25], ["Te", "8m", 0.142, 0.3243, 0]], "relaxed_in": "r²SCAN+rVV10", "starting_structure": "a calculated one from the Materials Project"}, "values": {"mean_charges_e": {"Ta": 1.33, "Te": -0.33}, "mean_basin_volumes_Å3": {"Ta": 15.0, "Te": 33.0}}, "ground_state": {"method": "r²SCAN+rVV10", "program": "our DFT code", "energy_above_hull_meV_per_atom": 17, "magnetic_order": "none"}, "notes_on_the_results": {"notes": ["The remaining notes are on the crystal's structure and ground state.", "The crystal lies 17 meV per atom above another structure of this formula, one from the Materials Project in space group P4/ncc."]}, "run_times": {"this_property": ["Our DFT code, r²SCAN+rVV10 single point with Bader charges (10 atoms, 320 k-points): 31 s on 4 vCPUs (AMD EPYC)."]}}